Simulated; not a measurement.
{"material": "amorphous Al₀.₉Pr₀.₁O₁.₅ on GaN", "family": "amorphous insulators on GaN and silicon carbide", "design": {"channel": "GaN", "host": "Al", "guest": "Pr", "share": 0.1, "nitrogen": 0}, "what": "one periodic stack of amorphous Al₀.₉Pr₀.₁O₁.₅ and GaN(0001), with two interfaces", "formula": "Al45Ga120Pr5H18N120O84", "method": "Quenched from the melt with the learned potential PET-MAD, and partly relaxed in r²SCAN (our DFT code) with the channel's inner planes held. The barriers use this stack's line-up, HSE06 edges for the channel, and dielectric-dependent PBE0 edges for the vibrating glass. The channel is two mirrored halves, whose backs are capped with hydrogen and face each other across a gap.", "check_against_measurements": {"summary": "Barriers for holes were compared with 18 photoemission values from three groups, mostly of simple oxides on GaN. A change of insulator within one group's values was 0.63 eV off, against 1.03 eV for predicting no change, but among the metal oxides alone it was hardly better than predicting no change. Barriers for electrons failed the same check (1.6 eV off, no better than no change), and oxynitrides, the interface's own dipole and the other properties are unchecked.", "properties": {"barrier for holes": {"bar": "missed, with an error in a change of 0.63 eV, where 0.5 was allowed and predicting no change gives 1.03", "least_change_taken_as_resolved": "0.65 eV"}}, "failed": {"barrier for electrons": "an error in a change of 1.63 eV, against a bar of 0.50 and 1.60 for predicting no change"}}, "known_limit": "Against 12 measured cases on GaN and SiC, ten of this method's conduction edges were within about 0.8 eV, as often high as low. MgO's was about 3 eV too low, and that of an oxide of Al and Ti 1.5 eV too high. So a change in the barrier for electrons between insulators was no better than predicting none. Where our DFT code holds a lanthanide's 4f shell in the core, it uses pslibrary's PAW files with an added f projector. That projector was set by agreement with VASP, so a repeat in VASP isn't wholly independent.", "caveats": ["The learned potential treated Pr as La. DFT has Pr with its 4f shell in the core, so the edges leave out any 4f levels.", "By our own rule, a cell is partly crystallised if its cations' strongest Bragg peak is over half a perfect crystal's. Glassy ones have 0.15 to 0.4 of it, and some lie between.", "The hybrid's gaps of these glasses can miss those of real films by about 2 eV either way. Silica's is 9.9 eV against a measured 8.9 (Afanas'ev and Stesmans, 2000), and MgO's barriers on GaN are 2.3 eV for holes and 0.1 for electrons, against a measured 1.2 and 2.8 (Supardan and colleagues, 2019)."], "against_photoemission": "This very pair wasn't compared. In the check's Al₂O₃ on GaN, the insulator's conduction edge over the channel's valence edge is 0.13 eV above the median of 3 series of measurements (whose values span 0.8 eV), and the barrier for holes is within 0.1 eV of the median of 2 series of measurements (whose values span 0.8 eV). This design may miss by another amount.", "quench_ps": 14.1, "partly_crystallised": false, "strongest_bragg_peak_of_the_cations": 0.225, "barriers_ev": {"electrons": 2.329, "holes": 1.506}, "r2scan_gap_at_one_k_point_ev": 2.156, "largest_force_left_ev_angstrom": 0.033, "structure_from_learned_potential": {"lattice_angstrom": [[9.567, 5.524, 0.0], [-9.567, 5.524, 0.0], [0.0, 0.0, 45.226]], "sites_fractional": [["Ga", 0.9961, 0.4938, 0.6203], ["Ga", 0.1617, 0.8326, 0.6235], ["Ga", 0.0018, 0.9999, 0.621], ["Ga", 0.1642, 0.3311, 0.6189], ["Ga", 0.3291, 0.6706, 0.6229], ["Ga", 0.3313, 0.1643, 0.6169], ["Ga", 0.4975, 0.4978, 0.6178], ["Ga", 0.6683, 0.8308, 0.6198], ["Ga", 0.5048, 0.9971, 0.6204], ["Ga", 0.663, 0.3316, 0.6212], ["Ga", 0.8327, 0.6621, 0.6191], ["Ga", 0.8295, 0.1596, 0.6187], ["N", 0.161, 0.6659, 0.6078], ["N", 0.3331, 0.9945, 0.6075], ["N", 0.1644, 0.166, 0.6047], ["N", 0.329, 0.5021, 0.607], ["N", 0.4996, 0.828, 0.6062], ["N", 0.4998, 0.3314, 0.6047], ["N", 0.6664, 0.6645, 0.6056], ["N", 0.8344, 0.9961, 0.6057], ["N", 0.6663, 0.1676, 0.6062], ["N", 0.8306, 0.4945, 0.6063], ["N", 0.9991, 0.8325, 0.6065], ["N", 0.9971, 0.3291, 0.6056], ["Ga", 0.1662, 0.667, 0.564], ["Ga", 0.333, 0.9981, 0.5634], ["Ga", 0.1656, 0.1665, 0.5622], ["Ga", 0.3325, 0.501, 0.5632], ["Ga", 0.4997, 0.832, 0.5632], ["Ga", 0.5007, 0.3333, 0.5622], ["Ga", 0.6672, 0.667, 0.5626], ["Ga", 0.8338, 0.9992, 0.5627], ["Ga", 0.6663, 0.1672, 0.563], ["Ga", 0.8327, 0.4987, 0.563], ["Ga", 0.0008, 0.8337, 0.5633], ["Ga", 0.9996, 0.333, 0.5626], ["N", 0.0, 0.5, 0.5488], ["N", 0.1667, 0.8333, 0.5488], ["N", 0.0, 0.0, 0.5488], ["N", 0.1667, 0.3333, 0.5488], ["N", 0.3333, 0.6667, 0.5488], ["N", 0.3333, 0.1667, 0.5488], ["N", 0.5, 0.5, 0.5488], ["N", 0.6667, 0.8333, 0.5488], ["N", 0.5, 0.0, 0.5488], ["N", 0.6667, 0.3333, 0.5488], ["N", 0.8333, 0.6667, 0.5488], ["N", 0.8333, 0.1667, 0.5488], ["Ga", 0.0, 0.5, 0.5055], ["Ga", 0.1667, 0.8333, 0.5055], ["Ga", 0.0, 0.0, 0.5055], ["Ga", 0.1667, 0.3333, 0.5055], ["Ga", 0.3333, 0.6667, 0.5055], ["Ga", 0.3333, 0.1667, 0.5055], ["Ga", 0.5, 0.5, 0.5055], ["Ga", 0.6667, 0.8333, 0.5055], ["Ga", 0.5, 0.0, 0.5055], ["Ga", 0.6667, 0.3333, 0.5055], ["Ga", 0.8333, 0.6667, 0.5055], ["Ga", 0.8333, 0.1667, 0.5055], ["N", 0.1667, 0.6667, 0.4914], ["N", 0.3333, 1.0, 0.4914], ["N", 0.1667, 0.1667, 0.4914], ["N", 0.3333, 0.5, 0.4914], ["N", 0.5, 0.8333, 0.4914], ["N", 0.5, 0.3333, 0.4914], ["N", 0.6667, 0.6667, 0.4914], ["N", 0.8333, 1.0, 0.4914], ["N", 0.6667, 0.1667, 0.4914], ["N", 0.8333, 0.5, 0.4914], ["N", 0.0, 0.8333, 0.4914], ["N", 1.0, 0.3333, 0.4914], ["Ga", 0.1667, 0.6667, 0.4481], ["Ga", 0.3333, 1.0, 0.4481], ["Ga", 0.1667, 0.1667, 0.4481], ["Ga", 0.3333, 0.5, 0.4481], ["Ga", 0.5, 0.8333, 0.4481], ["Ga", 0.5, 0.3333, 0.4481], ["Ga", 0.6667, 0.6667, 0.4481], ["Ga", 0.8333, 1.0, 0.4481], ["Ga", 0.6667, 0.1667, 0.4481], ["Ga", 0.8333, 0.5, 0.4481], ["Ga", 0.0, 0.8333, 0.4481], ["Ga", 1.0, 0.3333, 0.4481], ["N", 0.0, 0.5, 0.434], ["N", 0.1667, 0.8333, 0.434], ["N", 0.0, 0.0, 0.434], ["N", 0.1667, 0.3333, 0.434], ["N", 0.3333, 0.6667, 0.434], ["N", 0.3333, 0.1667, 0.434], ["N", 0.5, 0.5, 0.434], ["N", 0.6667, 0.8333, 0.434], ["N", 0.5, 0.0, 0.434], ["N", 0.6667, 0.3333, 0.434], ["N", 0.8333, 0.6667, 0.434], ["N", 0.8333, 0.1667, 0.434], ["Ga", 0.0, 0.5, 0.3907], ["Ga", 0.1667, 0.8333, 0.3907], ["Ga", 0.0, 0.0, 0.3907], ["Ga", 0.1667, 0.3333, 0.3907], ["Ga", 0.3333, 0.6667, 0.3907], ["Ga", 0.3333, 0.1667, 0.3907], ["Ga", 0.5, 0.5, 0.3907], ["Ga", 0.6667, 0.8333, 0.3907], ["Ga", 0.5, 0.0, 0.3907], ["Ga", 0.6667, 0.3333, 0.3907], ["Ga", 0.8333, 0.6667, 0.3907], ["Ga", 0.8333, 0.1667, 0.3907], ["N", 0.1667, 0.6667, 0.3765], ["N", 0.3333, 1.0, 0.3765], ["N", 0.1667, 0.1667, 0.3765], ["N", 0.3333, 0.5, 0.3765], ["N", 0.5, 0.8333, 0.3765], ["N", 0.5, 0.3333, 0.3765], ["N", 0.6667, 0.6667, 0.3765], ["N", 0.8333, 1.0, 0.3765], ["N", 0.6667, 0.1667, 0.3765], ["N", 0.8333, 0.5, 0.3765], ["N", 0.0, 0.8333, 0.3765], ["N", 1.0, 0.3333, 0.3765], ["H", 0.3333, 1.0, 0.354], ["H", 0.1667, 0.1667, 0.354], ["H", 0.3333, 0.5, 0.354], ["H", 0.5, 0.8333, 0.354], ["H", 0.6667, 0.6667, 0.354], ["H", 0.6667, 0.1667, 0.354], ["H", 0.8333, 0.5, 0.354], ["H", 0.0, 0.8333, 0.354], ["H", 1.0, 0.3333, 0.354], ["Ga", 0.008, 0.4988, 0.0015], ["Ga", 0.1682, 0.8289, 0.0007], ["Ga", 0.0098, 0.9993, 0.0012], ["Ga", 0.1805, 0.3392, 0.0006], ["Ga", 0.3366, 0.6709, 0.0], ["Ga", 0.3373, 0.1611, 0.0012], ["Ga", 0.5066, 0.5047, 0.9993], ["Ga", 0.6674, 0.8291, 1.0], ["Ga", 0.5067, 0.9994, 0.0013], ["Ga", 0.6728, 0.3354, 0.9983], ["Ga", 0.8378, 0.6719, 0.0021], ["Ga", 0.8473, 0.1655, 1.0], ["N", 0.1695, 0.6648, 0.0156], ["N", 0.3374, 0.9951, 0.0149], ["N", 0.1748, 0.1702, 0.0142], ["N", 0.3413, 0.506, 0.0143], ["N", 0.5057, 0.8349, 0.015], ["N", 0.5047, 0.3336, 0.0129], ["N", 0.6683, 0.6661, 0.0156], ["N", 0.8375, 0.9948, 0.0135], ["N", 0.6776, 0.1699, 0.0127], ["N", 0.8383, 0.5004, 0.0127], ["N", 0.0061, 0.8345, 0.0161], ["N", 0.0092, 0.333, 0.0149], ["Ga", 0.1673, 0.6667, 0.0579], ["Ga", 0.3334, 0.9987, 0.0578], ["Ga", 0.1676, 0.1674, 0.0576], ["Ga", 0.3347, 0.5014, 0.0573], ["Ga", 0.5006, 0.8331, 0.0577], ["Ga", 0.501, 0.334, 0.0568], ["Ga", 0.6663, 0.6666, 0.0579], ["Ga", 0.8333, 0.9987, 0.0571], ["Ga", 0.6685, 0.1675, 0.0569], ["Ga", 0.8339, 0.4999, 0.057], ["Ga", 0.001, 0.8337, 0.0582], ["Ga", 0.0013, 0.3332, 0.0578], ["N", 0.0, 0.5, 0.0716], ["N", 0.1667, 0.8333, 0.0716], ["N", 0.0, 0.0, 0.0716], ["N", 0.1667, 0.3333, 0.0716], ["N", 0.3333, 0.6667, 0.0716], ["N", 0.3333, 0.1667, 0.0716], ["N", 0.5, 0.5, 0.0716], ["N", 0.6667, 0.8333, 0.0716], ["N", 0.5, 0.0, 0.0716], ["N", 0.6667, 0.3333, 0.0716], ["N", 0.8333, 0.6667, 0.0716], ["N", 0.8333, 0.1667, 0.0716], ["Ga", 0.0, 0.5, 0.1149], ["Ga", 0.1667, 0.8333, 0.1149], ["Ga", 0.0, 0.0, 0.1149], ["Ga", 0.1667, 0.3333, 0.1149], ["Ga", 0.3333, 0.6667, 0.1149], ["Ga", 0.3333, 0.1667, 0.1149], ["Ga", 0.5, 0.5, 0.1149], ["Ga", 0.6667, 0.8333, 0.1149], ["Ga", 0.5, 0.0, 0.1149], ["Ga", 0.6667, 0.3333, 0.1149], ["Ga", 0.8333, 0.6667, 0.1149], ["Ga", 0.8333, 0.1667, 0.1149], ["N", 0.1667, 0.6667, 0.129], ["N", 0.3333, 1.0, 0.129], ["N", 0.1667, 0.1667, 0.129], ["N", 0.3333, 0.5, 0.129], ["N", 0.5, 0.8333, 0.129], ["N", 0.5, 0.3333, 0.129], ["N", 0.6667, 0.6667, 0.129], ["N", 0.8333, 1.0, 0.129], ["N", 0.6667, 0.1667, 0.129], ["N", 0.8333, 0.5, 0.129], ["N", 0.0, 0.8333, 0.129], ["N", 1.0, 0.3333, 0.129], ["Ga", 0.1667, 0.6667, 0.1723], ["Ga", 0.3333, 1.0, 0.1723], ["Ga", 0.1667, 0.1667, 0.1723], ["Ga", 0.3333, 0.5, 0.1723], ["Ga", 0.5, 0.8333, 0.1723], ["Ga", 0.5, 0.3333, 0.1723], ["Ga", 0.6667, 0.6667, 0.1723], ["Ga", 0.8333, 1.0, 0.1723], ["Ga", 0.6667, 0.1667, 0.1723], ["Ga", 0.8333, 0.5, 0.1723], ["Ga", 0.0, 0.8333, 0.1723], ["Ga", 1.0, 0.3333, 0.1723], ["N", 0.0, 0.5, 0.1864], ["N", 0.1667, 0.8333, 0.1864], ["N", 0.0, 0.0, 0.1864], ["N", 0.1667, 0.3333, 0.1864], ["N", 0.3333, 0.6667, 0.1864], ["N", 0.3333, 0.1667, 0.1864], ["N", 0.5, 0.5, 0.1864], ["N", 0.6667, 0.8333, 0.1864], ["N", 0.5, 0.0, 0.1864], ["N", 0.6667, 0.3333, 0.1864], ["N", 0.8333, 0.6667, 0.1864], ["N", 0.8333, 0.1667, 0.1864], ["Ga", 0.0, 0.5, 0.2297], ["Ga", 0.1667, 0.8333, 0.2297], ["Ga", 0.0, 0.0, 0.2297], ["Ga", 0.1667, 0.3333, 0.2297], ["Ga", 0.3333, 0.6667, 0.2297], ["Ga", 0.3333, 0.1667, 0.2297], ["Ga", 0.5, 0.5, 0.2297], ["Ga", 0.6667, 0.8333, 0.2297], ["Ga", 0.5, 0.0, 0.2297], ["Ga", 0.6667, 0.3333, 0.2297], ["Ga", 0.8333, 0.6667, 0.2297], ["Ga", 0.8333, 0.1667, 0.2297], ["N", 0.1667, 0.6667, 0.2439], ["N", 0.3333, 1.0, 0.2439], ["N", 0.1667, 0.1667, 0.2439], ["N", 0.3333, 0.5, 0.2439], ["N", 0.5, 0.8333, 0.2439], ["N", 0.5, 0.3333, 0.2439], ["N", 0.6667, 0.6667, 0.2439], ["N", 0.8333, 1.0, 0.2439], ["N", 0.6667, 0.1667, 0.2439], ["N", 0.8333, 0.5, 0.2439], ["N", 0.0, 0.8333, 0.2439], ["N", 1.0, 0.3333, 0.2439], ["H", 0.3333, 1.0, 0.2664], ["H", 0.1667, 0.1667, 0.2664], ["H", 0.3333, 0.5, 0.2664], ["H", 0.5, 0.8333, 0.2664], ["H", 0.6667, 0.6667, 0.2664], ["H", 0.6667, 0.1667, 0.2664], ["H", 0.8333, 0.5, 0.2664], ["H", 0.0, 0.8333, 0.2664], ["H", 1.0, 0.3333, 0.2664], ["Pr", 0.9618, 0.5966, 0.6978], ["O", 0.7937, 0.0474, 0.9113], ["Al", 0.5652, 0.5345, 0.888], ["O", 0.0688, 0.6145, 0.8505], ["Al", 0.7801, 0.9027, 0.8885], ["Al", 0.0796, 0.9196, 0.6893], ["O", 0.6313, 0.6163, 0.7043], ["O", 0.8369, 0.1435, 0.6596], ["O", 0.3562, 0.6709, 0.8542], ["O", 0.1672, 0.084, 0.7095], ["O", 0.283, 0.1059, 0.8653], ["O", 0.1382, 0.9307, 0.9133], ["O", 0.3061, 0.8734, 0.8714], ["Al", 0.8696, 0.9116, 0.7337], ["O", 0.8634, 0.2626, 0.763], ["O", 0.1822, 0.3831, 0.7577], ["Al", 0.8199, 0.2144, 0.8963], ["O", 0.4761, 0.2173, 0.707], ["O", 0.2963, 0.0847, 0.7581], ["Al", 0.3703, 0.6441, 0.8157], ["O", 0.8652, 0.8637, 0.9225], ["Al", 0.3672, 0.4296, 0.9348], ["O", 0.5226, 0.7791, 0.7981], ["Al", 0.4244, 0.2096, 0.7826], ["O", 0.3909, 0.2656, 0.8165], ["Al", 0.0367, 0.3863, 0.7473], ["O", 0.1383, 0.8389, 0.721], ["O", 0.9712, 0.3141, 0.7122], ["Pr", 0.8135, 0.4687, 0.8505], ["O", 0.4879, 0.8476, 0.9055], ["O", 0.0028, 0.3169, 0.9084], ["O", 0.2129, 0.3675, 0.9583], ["Pr", 0.772, 0.4331, 0.7734], ["O", 0.333, 0.7132, 0.9611], ["O", 0.6398, 0.1086, 0.8697], ["O", 0.6792, 0.5393, 0.9161], ["O", 0.4669, 0.1151, 0.9075], ["O", 0.0797, 0.1441, 0.9161], ["O", 0.6425, 0.7302, 0.9015], ["O", 0.331, 0.3328, 0.7005], ["O", 0.4239, 0.3399, 0.7581], ["O", 0.7317, 0.0385, 0.8114], ["O", 0.6621, 0.4724, 0.8158], ["Al", 0.4807, 0.9824, 0.8857], ["Al", 0.9222, 0.0406, 0.9364], ["O", 0.8238, 0.7075, 0.9635], ["O", 0.6834, 0.1375, 0.703], ["Al", 0.351, 0.4463, 0.7687], ["O", 0.4116, 0.5302, 0.903], ["O", 0.8334, 0.6544, 0.6596], ["Al", 0.7781, 0.4634, 0.9272], ["O", 0.6342, 0.8156, 0.9588], ["Al", 0.8616, 0.7455, 0.7866], ["Al", 0.5006, 0.7128, 0.8782], ["Al", 0.9763, 0.2999, 0.674], ["O", 0.9397, 0.9945, 0.8676], ["Al", 0.5474, 0.8399, 0.7495], ["Al", 0.0492, 0.2105, 0.8812], ["O", 0.0446, 0.0016, 0.9609], ["Al", 0.4683, 0.3293, 0.675], ["O", 0.4573, 0.5982, 0.7474], ["Al", 0.7988, 0.1465, 0.7308], ["O", 0.9263, 0.6421, 0.8039], ["O", 0.7765, 0.2865, 0.8182], ["O", 0.102, 0.0726, 0.8138], ["O", 0.1937, 0.6334, 0.9088], ["Al", 0.76, 0.1486, 0.8408], ["Al", 0.1452, 0.9208, 0.7556], ["Al", 0.2321, 0.1892, 0.8362], ["Al", 0.099, 0.7228, 0.8184], ["O", 0.977, 0.4523, 0.6609], ["O", 0.2213, 0.6463, 0.802], ["Al", 0.7011, 0.1421, 0.7853], ["O", 0.6516, 0.868, 0.8585], ["O", 0.5414, 0.9869, 0.6594], ["Al", 0.7543, 0.7317, 0.6792], ["Al", 0.1844, 0.1888, 0.6768], ["O", 0.3188, 0.6879, 0.6636], ["Al", 0.182, 0.9292, 0.8753], ["O", 0.0685, 0.846, 0.8447], ["O", 0.705, 0.819, 0.7513], ["O", 0.3495, 0.2691, 0.9198], ["O", 0.1677, 0.822, 0.7833], ["O", 0.5136, 0.5296, 0.9588], ["Pr", 0.3983, 0.5767, 0.6936], ["Al", 0.6303, 0.6415, 0.7418], ["Al", 0.6525, 0.274, 0.698], ["O", 0.769, 0.4186, 0.7189], ["Al", 0.6736, 0.8606, 0.8198], ["O", 0.8523, 0.0375, 0.7146], ["O", 0.5761, 0.1998, 0.78], ["Al", 0.5024, 0.1513, 0.9453], ["O", 0.6529, 0.0249, 0.7556], ["O", 0.0465, 0.0215, 0.661], ["O", 0.0352, 0.4808, 0.961], ["O", 0.5214, 0.008, 0.9592], ["O", 0.1169, 0.7837, 0.962], ["O", 0.9221, 0.174, 0.9621], ["Al", 0.6866, 0.6943, 0.9387], ["Al", 0.5039, 0.4501, 0.8293], ["Al", 0.1156, 0.6448, 0.94], ["O", 0.3255, 0.1871, 0.6569], ["O", 0.5545, 0.8508, 0.7075], ["O", 0.9058, 0.2166, 0.8622], ["O", 0.0611, 0.5582, 0.748], ["O", 0.7001, 0.8406, 0.6612], ["O", 0.9728, 0.8908, 0.7619], ["Al", 0.1976, 0.0973, 0.9336], ["O", 0.4916, 0.4857, 0.6579], ["Al", 0.2097, 0.7004, 0.7658], ["O", 0.8183, 0.8281, 0.815], ["Al", 0.9848, 0.8039, 0.9387], ["Pr", 0.3729, 0.8999, 0.6962], ["Al", 0.3338, 0.2112, 0.7278], ["Al", 0.4153, 0.2272, 0.8882], ["Al", 0.6861, 0.9888, 0.681], ["O", 0.5344, 0.3761, 0.8692], ["O", 0.5522, 0.5995, 0.853], ["O", 0.3886, 0.4959, 0.8063], ["O", 0.135, 0.3091, 0.6613], ["Al", 0.2185, 0.6781, 0.8727], ["O", 0.901, 0.8236, 0.7038], ["O", 0.6585, 0.3196, 0.9559], ["Al", 0.9789, 0.9396, 0.8346], ["O", 0.3403, 0.1226, 0.9612], ["O", 0.3623, 0.7882, 0.7452], ["O", 0.1964, 0.2897, 0.8595], ["Al", 0.4917, 0.8381, 0.9443], ["O", 0.7791, 0.3503, 0.9004], ["O", 0.1498, 0.8371, 0.6651], ["O", 0.6285, 0.3287, 0.6623], ["O", 0.9451, 0.6221, 0.9264], ["Al", 0.0482, 0.3391, 0.9448], ["O", 0.747, 0.6178, 0.762]]}, "structure_after_r2scan": {"lattice_angstrom": [[9.567, 5.524, 0.0], [-9.567, 5.524, 0.0], [0.0, 0.0, 45.226]], "sites_fractional": [["Ga", 0.9947, 0.4964, 0.6208], ["Ga", 0.1604, 0.8345, 0.6235], ["Ga", 0.0006, 0.0018, 0.6208], ["Ga", 0.1617, 0.3325, 0.6189], ["Ga", 0.3274, 0.6721, 0.6231], ["Ga", 0.3299, 0.1669, 0.617], ["Ga", 0.496, 0.5001, 0.6179], ["Ga", 0.6667, 0.8328, 0.6198], ["Ga", 0.5033, 0.9985, 0.6207], ["Ga", 0.6606, 0.3326, 0.6214], ["Ga", 0.8311, 0.6636, 0.6192], ["Ga", 0.8278, 0.1614, 0.6189], ["N", 0.1597, 0.6676, 0.6078], ["N", 0.332, 0.997, 0.6077], ["N", 0.1628, 0.1679, 0.6046], ["N", 0.3269, 0.5033, 0.607], ["N", 0.4981, 0.8293, 0.6062], ["N", 0.4986, 0.3338, 0.6047], ["N", 0.6654, 0.6665, 0.6056], ["N", 0.8331, 0.9981, 0.6057], ["N", 0.6646, 0.1689, 0.6062], ["N", 0.829, 0.4958, 0.6065], ["N", 0.9979, 0.834, 0.6065], ["N", 0.9952, 0.3314, 0.6057], ["Ga", 0.1659, 0.6672, 0.5641], ["Ga", 0.333, 0.9984, 0.5637], ["Ga", 0.1655, 0.1667, 0.5622], ["Ga", 0.3321, 0.5012, 0.5634], ["Ga", 0.4995, 0.8321, 0.5633], ["Ga", 0.5008, 0.3337, 0.5623], ["Ga", 0.667, 0.6673, 0.5627], ["Ga", 0.8338, 0.9996, 0.5629], ["Ga", 0.6662, 0.1674, 0.5631], ["Ga", 0.8326, 0.4989, 0.5633], ["Ga", 0.0005, 0.8339, 0.5634], ["Ga", 0.9993, 0.3333, 0.5628], ["N", 0.0, 0.5, 0.5488], ["N", 0.1667, 0.8333, 0.5488], ["N", 0.0, 0.0, 0.5488], ["N", 0.1667, 0.3333, 0.5488], ["N", 0.3333, 0.6667, 0.5488], ["N", 0.3333, 0.1667, 0.5488], ["N", 0.5, 0.5, 0.5488], ["N", 0.6667, 0.8333, 0.5488], ["N", 0.5, 0.0, 0.5488], ["N", 0.6667, 0.3333, 0.5488], ["N", 0.8333, 0.6667, 0.5488], ["N", 0.8333, 0.1667, 0.5488], ["Ga", 0.0, 0.5, 0.5055], ["Ga", 0.1667, 0.8333, 0.5055], ["Ga", 0.0, 0.0, 0.5055], ["Ga", 0.1667, 0.3333, 0.5055], ["Ga", 0.3333, 0.6667, 0.5055], ["Ga", 0.3333, 0.1667, 0.5055], ["Ga", 0.5, 0.5, 0.5055], ["Ga", 0.6667, 0.8333, 0.5055], ["Ga", 0.5, 0.0, 0.5055], ["Ga", 0.6667, 0.3333, 0.5055], ["Ga", 0.8333, 0.6667, 0.5055], ["Ga", 0.8333, 0.1667, 0.5055], ["N", 0.1667, 0.6667, 0.4914], ["N", 0.3333, 1.0, 0.4914], ["N", 0.1667, 0.1667, 0.4914], ["N", 0.3333, 0.5, 0.4914], ["N", 0.5, 0.8333, 0.4914], ["N", 0.5, 0.3333, 0.4914], ["N", 0.6667, 0.6667, 0.4914], ["N", 0.8333, 1.0, 0.4914], ["N", 0.6667, 0.1667, 0.4914], ["N", 0.8333, 0.5, 0.4914], ["N", 0.0, 0.8333, 0.4914], ["N", 1.0, 0.3333, 0.4914], ["Ga", 0.1667, 0.6667, 0.4481], ["Ga", 0.3333, 1.0, 0.4481], ["Ga", 0.1667, 0.1667, 0.4481], ["Ga", 0.3333, 0.5, 0.4481], ["Ga", 0.5, 0.8333, 0.4481], ["Ga", 0.5, 0.3333, 0.4481], ["Ga", 0.6667, 0.6667, 0.4481], ["Ga", 0.8333, 1.0, 0.4481], ["Ga", 0.6667, 0.1667, 0.4481], ["Ga", 0.8333, 0.5, 0.4481], ["Ga", 0.0, 0.8333, 0.4481], ["Ga", 1.0, 0.3333, 0.4481], ["N", 0.0, 0.5, 0.434], ["N", 0.1667, 0.8333, 0.434], ["N", 0.0, 0.0, 0.434], ["N", 0.1667, 0.3333, 0.434], ["N", 0.3333, 0.6667, 0.434], ["N", 0.3333, 0.1667, 0.434], ["N", 0.5, 0.5, 0.434], ["N", 0.6667, 0.8333, 0.434], ["N", 0.5, 0.0, 0.434], ["N", 0.6667, 0.3333, 0.434], ["N", 0.8333, 0.6667, 0.434], ["N", 0.8333, 0.1667, 0.434], ["Ga", 0.0, 0.5, 0.3907], ["Ga", 0.1667, 0.8333, 0.3907], ["Ga", 0.0, 0.0, 0.3907], ["Ga", 0.1667, 0.3333, 0.3907], ["Ga", 0.3333, 0.6667, 0.3907], ["Ga", 0.3333, 0.1667, 0.3907], ["Ga", 0.5, 0.5, 0.3907], ["Ga", 0.6667, 0.8333, 0.3907], ["Ga", 0.5, 0.0, 0.3907], ["Ga", 0.6667, 0.3333, 0.3907], ["Ga", 0.8333, 0.6667, 0.3907], ["Ga", 0.8333, 0.1667, 0.3907], ["N", 0.1667, 0.6667, 0.3765], ["N", 0.3333, 1.0, 0.3765], ["N", 0.1667, 0.1667, 0.3765], ["N", 0.3333, 0.5, 0.3765], ["N", 0.5, 0.8333, 0.3765], ["N", 0.5, 0.3333, 0.3765], ["N", 0.6667, 0.6667, 0.3765], ["N", 0.8333, 1.0, 0.3765], ["N", 0.6667, 0.1667, 0.3765], ["N", 0.8333, 0.5, 0.3765], ["N", 0.0, 0.8333, 0.3765], ["N", 1.0, 0.3333, 0.3765], ["H", 0.3333, 1.0, 0.354], ["H", 0.1667, 0.1667, 0.354], ["H", 0.3333, 0.5, 0.354], ["H", 0.5, 0.8333, 0.354], ["H", 0.6667, 0.6667, 0.354], ["H", 0.6667, 0.1667, 0.354], ["H", 0.8333, 0.5, 0.354], ["H", 0.0, 0.8333, 0.354], ["H", 1.0, 0.3333, 0.354], ["Ga", 0.0054, 0.4995, 0.0012], ["Ga", 0.1652, 0.8281, 0.9999], ["Ga", 0.0071, 0.9997, 0.0009], ["Ga", 0.1777, 0.34, 0.0006], ["Ga", 0.3353, 0.6714, 0.9997], ["Ga", 0.334, 0.1612, 0.0009], ["Ga", 0.5037, 0.5051, 0.999], ["Ga", 0.6649, 0.8299, 0.9997], ["Ga", 0.5039, 0.9997, 0.001], ["Ga", 0.6699, 0.3357, 0.998], ["Ga", 0.835, 0.6728, 0.0016], ["Ga", 0.844, 0.1658, 0.0], ["N", 0.1677, 0.6653, 0.0152], ["N", 0.3346, 0.995, 0.0145], ["N", 0.1721, 0.1705, 0.0141], ["N", 0.339, 0.5061, 0.0143], ["N", 0.5041, 0.8361, 0.015], ["N", 0.5022, 0.3337, 0.0127], ["N", 0.6659, 0.6667, 0.0153], ["N", 0.8356, 0.9955, 0.0135], ["N", 0.675, 0.1704, 0.0126], ["N", 0.8357, 0.5012, 0.0124], ["N", 0.0042, 0.8348, 0.0157], ["N", 0.0068, 0.3337, 0.0148], ["Ga", 0.1673, 0.6669, 0.0576], ["Ga", 0.333, 0.9984, 0.0575], ["Ga", 0.1674, 0.1675, 0.0575], ["Ga", 0.3344, 0.5014, 0.0572], ["Ga", 0.5004, 0.8334, 0.0576], ["Ga", 0.5006, 0.3341, 0.0566], ["Ga", 0.6659, 0.6668, 0.0577], ["Ga", 0.8331, 0.9986, 0.057], ["Ga", 0.668, 0.1675, 0.0567], ["Ga", 0.8334, 0.5, 0.0568], ["Ga", 0.0009, 0.8336, 0.058], ["Ga", 0.0012, 0.3335, 0.0576], ["N", 0.0, 0.5, 0.0716], ["N", 0.1667, 0.8333, 0.0716], ["N", 0.0, 0.0, 0.0716], ["N", 0.1667, 0.3333, 0.0716], ["N", 0.3333, 0.6667, 0.0716], ["N", 0.3333, 0.1667, 0.0716], ["N", 0.5, 0.5, 0.0716], ["N", 0.6667, 0.8333, 0.0716], ["N", 0.5, 0.0, 0.0716], ["N", 0.6667, 0.3333, 0.0716], ["N", 0.8333, 0.6667, 0.0716], ["N", 0.8333, 0.1667, 0.0716], ["Ga", 0.0, 0.5, 0.1149], ["Ga", 0.1667, 0.8333, 0.1149], ["Ga", 0.0, 0.0, 0.1149], ["Ga", 0.1667, 0.3333, 0.1149], ["Ga", 0.3333, 0.6667, 0.1149], ["Ga", 0.3333, 0.1667, 0.1149], ["Ga", 0.5, 0.5, 0.1149], ["Ga", 0.6667, 0.8333, 0.1149], ["Ga", 0.5, 0.0, 0.1149], ["Ga", 0.6667, 0.3333, 0.1149], ["Ga", 0.8333, 0.6667, 0.1149], ["Ga", 0.8333, 0.1667, 0.1149], ["N", 0.1667, 0.6667, 0.129], ["N", 0.3333, 1.0, 0.129], ["N", 0.1667, 0.1667, 0.129], ["N", 0.3333, 0.5, 0.129], ["N", 0.5, 0.8333, 0.129], ["N", 0.5, 0.3333, 0.129], ["N", 0.6667, 0.6667, 0.129], ["N", 0.8333, 1.0, 0.129], ["N", 0.6667, 0.1667, 0.129], ["N", 0.8333, 0.5, 0.129], ["N", 0.0, 0.8333, 0.129], ["N", 1.0, 0.3333, 0.129], ["Ga", 0.1667, 0.6667, 0.1723], ["Ga", 0.3333, 1.0, 0.1723], ["Ga", 0.1667, 0.1667, 0.1723], ["Ga", 0.3333, 0.5, 0.1723], ["Ga", 0.5, 0.8333, 0.1723], ["Ga", 0.5, 0.3333, 0.1723], ["Ga", 0.6667, 0.6667, 0.1723], ["Ga", 0.8333, 1.0, 0.1723], ["Ga", 0.6667, 0.1667, 0.1723], ["Ga", 0.8333, 0.5, 0.1723], ["Ga", 0.0, 0.8333, 0.1723], ["Ga", 1.0, 0.3333, 0.1723], ["N", 0.0, 0.5, 0.1864], ["N", 0.1667, 0.8333, 0.1864], ["N", 0.0, 0.0, 0.1864], ["N", 0.1667, 0.3333, 0.1864], ["N", 0.3333, 0.6667, 0.1864], ["N", 0.3333, 0.1667, 0.1864], ["N", 0.5, 0.5, 0.1864], ["N", 0.6667, 0.8333, 0.1864], ["N", 0.5, 0.0, 0.1864], ["N", 0.6667, 0.3333, 0.1864], ["N", 0.8333, 0.6667, 0.1864], ["N", 0.8333, 0.1667, 0.1864], ["Ga", 0.0, 0.5, 0.2297], ["Ga", 0.1667, 0.8333, 0.2297], ["Ga", 0.0, 0.0, 0.2297], ["Ga", 0.1667, 0.3333, 0.2297], ["Ga", 0.3333, 0.6667, 0.2297], ["Ga", 0.3333, 0.1667, 0.2297], ["Ga", 0.5, 0.5, 0.2297], ["Ga", 0.6667, 0.8333, 0.2297], ["Ga", 0.5, 0.0, 0.2297], ["Ga", 0.6667, 0.3333, 0.2297], ["Ga", 0.8333, 0.6667, 0.2297], ["Ga", 0.8333, 0.1667, 0.2297], ["N", 0.1667, 0.6667, 0.2439], ["N", 0.3333, 1.0, 0.2439], ["N", 0.1667, 0.1667, 0.2439], ["N", 0.3333, 0.5, 0.2439], ["N", 0.5, 0.8333, 0.2439], ["N", 0.5, 0.3333, 0.2439], ["N", 0.6667, 0.6667, 0.2439], ["N", 0.8333, 1.0, 0.2439], ["N", 0.6667, 0.1667, 0.2439], ["N", 0.8333, 0.5, 0.2439], ["N", 0.0, 0.8333, 0.2439], ["N", 1.0, 0.3333, 0.2439], ["H", 0.3333, 1.0, 0.2664], ["H", 0.1667, 0.1667, 0.2664], ["H", 0.3333, 0.5, 0.2664], ["H", 0.5, 0.8333, 0.2664], ["H", 0.6667, 0.6667, 0.2664], ["H", 0.6667, 0.1667, 0.2664], ["H", 0.8333, 0.5, 0.2664], ["H", 0.0, 0.8333, 0.2664], ["H", 1.0, 0.3333, 0.2664], ["Pr", 0.9553, 0.6031, 0.6985], ["O", 0.7857, 0.0508, 0.9109], ["Al", 0.5558, 0.5374, 0.888], ["O", 0.0601, 0.6226, 0.8505], ["Al", 0.7704, 0.9066, 0.8879], ["Al", 0.0779, 0.9252, 0.6893], ["O", 0.6279, 0.621, 0.7045], ["O", 0.8313, 0.1482, 0.6596], ["O", 0.348, 0.6763, 0.8541], ["O", 0.1625, 0.0903, 0.7094], ["O", 0.2761, 0.1125, 0.865], ["O", 0.1316, 0.9349, 0.9129], ["O", 0.2989, 0.8792, 0.8708], ["Al", 0.8616, 0.9142, 0.7332], ["O", 0.8529, 0.2644, 0.7628], ["O", 0.1764, 0.3913, 0.7568], ["Al", 0.8107, 0.2183, 0.8961], ["O", 0.4707, 0.2266, 0.7069], ["O", 0.2908, 0.0939, 0.7583], ["Al", 0.3611, 0.6504, 0.8156], ["O", 0.8578, 0.8656, 0.922], ["Al", 0.3603, 0.4335, 0.9348], ["O", 0.5135, 0.7854, 0.7974], ["Al", 0.4196, 0.2202, 0.7827], ["O", 0.3823, 0.2729, 0.8165], ["Al", 0.0265, 0.3879, 0.7474], ["O", 0.1349, 0.8452, 0.7208], ["O", 0.9622, 0.3111, 0.7126], ["Pr", 0.8037, 0.4766, 0.8499], ["O", 0.4811, 0.8517, 0.9051], ["O", 0.9931, 0.32, 0.9086], ["O", 0.2056, 0.3687, 0.9583], ["Pr", 0.7708, 0.4393, 0.7736], ["O", 0.3348, 0.7131, 0.9609], ["O", 0.6317, 0.1114, 0.8692], ["O", 0.6704, 0.5424, 0.9159], ["O", 0.4593, 0.1179, 0.9072], ["O", 0.0719, 0.1476, 0.916], ["O", 0.635, 0.734, 0.9012], ["O", 0.3251, 0.3402, 0.7004], ["O", 0.4191, 0.3499, 0.758], ["O", 0.7206, 0.0456, 0.8114], ["O", 0.6529, 0.4807, 0.8145], ["Al", 0.4733, 0.9861, 0.8854], ["Al", 0.9138, 0.0419, 0.936], ["O", 0.8191, 0.7096, 0.9631], ["O", 0.6728, 0.1392, 0.7032], ["Al", 0.344, 0.4541, 0.7685], ["O", 0.4029, 0.534, 0.9031], ["O", 0.8299, 0.657, 0.6597], ["Al", 0.7686, 0.4655, 0.9265], ["O", 0.6334, 0.8213, 0.9585], ["Al", 0.8543, 0.7517, 0.7862], ["Al", 0.4924, 0.7165, 0.8779], ["Al", 0.9703, 0.3041, 0.6744], ["O", 0.9303, 0.9994, 0.8674], ["Al", 0.5371, 0.8373, 0.7505], ["Al", 0.0407, 0.2161, 0.8813], ["O", 0.0375, 0.001, 0.9604], ["Al", 0.4646, 0.3371, 0.6753], ["O", 0.4532, 0.6068, 0.7474], ["Al", 0.7874, 0.1466, 0.7309], ["O", 0.9186, 0.6484, 0.8039], ["O", 0.7707, 0.2972, 0.8182], ["O", 0.0928, 0.0822, 0.8137], ["O", 0.1861, 0.6382, 0.9084], ["Al", 0.7534, 0.1586, 0.8405], ["Al", 0.1405, 0.9294, 0.7555], ["Al", 0.2236, 0.1966, 0.8364], ["Al", 0.0911, 0.7308, 0.8184], ["O", 0.9748, 0.4594, 0.6616], ["O", 0.212, 0.6515, 0.8018], ["Al", 0.6892, 0.1452, 0.7847], ["O", 0.6423, 0.8703, 0.8579], ["O", 0.5374, 0.9872, 0.6595], ["Al", 0.7506, 0.7343, 0.6792], ["Al", 0.18, 0.1947, 0.6769], ["O", 0.3137, 0.6901, 0.6636], ["Al", 0.175, 0.9356, 0.8748], ["O", 0.0618, 0.8551, 0.844], ["O", 0.6995, 0.8217, 0.7516], ["O", 0.3422, 0.273, 0.9195], ["O", 0.1597, 0.8279, 0.7829], ["O", 0.5071, 0.5326, 0.9587], ["Pr", 0.4, 0.5851, 0.6939], ["Al", 0.6254, 0.6443, 0.7421], ["Al", 0.646, 0.2785, 0.6984], ["O", 0.7633, 0.4225, 0.7192], ["Al", 0.6655, 0.8682, 0.8193], ["O", 0.8342, 0.0334, 0.7134], ["O", 0.5703, 0.2089, 0.7792], ["Al", 0.4957, 0.152, 0.9451], ["O", 0.6418, 0.0249, 0.7555], ["O", 0.0454, 0.0259, 0.6607], ["O", 0.0251, 0.481, 0.9604], ["O", 0.5161, 0.0098, 0.9589], ["O", 0.1096, 0.7824, 0.9613], ["O", 0.9148, 0.1745, 0.9618], ["Al", 0.6832, 0.6995, 0.9381], ["Al", 0.496, 0.4569, 0.8288], ["Al", 0.0992, 0.6419, 0.9386], ["O", 0.3223, 0.1983, 0.6564], ["O", 0.5462, 0.8475, 0.7076], ["O", 0.898, 0.2221, 0.862], ["O", 0.0487, 0.5601, 0.7478], ["O", 0.6967, 0.8428, 0.6611], ["O", 0.9675, 0.8978, 0.7613], ["Al", 0.1907, 0.1011, 0.9332], ["O", 0.4907, 0.4942, 0.658], ["Al", 0.1991, 0.7041, 0.7657], ["O", 0.8108, 0.8367, 0.8141], ["Al", 0.9795, 0.8091, 0.9384], ["Pr", 0.3667, 0.8971, 0.6963], ["Al", 0.3282, 0.2196, 0.728], ["Al", 0.4099, 0.2316, 0.888], ["Al", 0.6816, 0.9898, 0.6818], ["O", 0.5286, 0.3806, 0.8691], ["O", 0.5427, 0.6027, 0.853], ["O", 0.3806, 0.5035, 0.8059], ["O", 0.128, 0.312, 0.6611], ["Al", 0.2102, 0.6837, 0.8725], ["O", 0.8977, 0.8286, 0.7034], ["O", 0.6519, 0.3208, 0.9555], ["Al", 0.9706, 0.9477, 0.8343], ["O", 0.3336, 0.1242, 0.9607], ["O", 0.3511, 0.7874, 0.7446], ["O", 0.188, 0.2967, 0.8596], ["Al", 0.4884, 0.8407, 0.9439], ["O", 0.7693, 0.3539, 0.8995], ["O", 0.149, 0.8428, 0.665], ["O", 0.6224, 0.3305, 0.6621], ["O", 0.935, 0.6248, 0.9251], ["Al", 0.0404, 0.3393, 0.9448], ["O", 0.7488, 0.6245, 0.7604]]}, "definitions": "The barrier for holes is the channel's valence edge less the insulator's, and that for electrons is the insulator's conduction edge less the channel's. By our own rule, the glass's valence edge passes over one filled level for every 20 anions, which in oxides usually puts it 0.2 to 0.7 eV under the highest, and with nitrogen can put it further. Its conduction edge passes over up to as many empty levels that are spread over fewer than ten atoms.", "run_times": ["r²SCAN and HSE06 on the channel's crystal in our DFT code (4 atoms): 11 s on 16 vCPUs (Intel Xeon).", "melt, quench and vibrations of the glass with PET-MAD, 6 runs (120 atoms): 2,309 to 3,077 s each on 4 vCPUs (AMD EPYC).", "r²SCAN relaxation of the glass in our DFT code, 6 runs (120 atoms): 86 to 641 s each on 16 vCPUs (AMD EPYC, Intel Xeon).", "levels of the glass in our DFT code, once with HSE06 and twice with dielectric-dependent PBE0, 6 runs (120 atoms): 146 to 392 s each on 16 vCPUs (AMD EPYC, Intel Xeon).", "melt and quench of the insulator on the channel with PET-MAD, 10 runs (302 atoms): 837 to 2,326 s each on 16 vCPUs (AMD EPYC, Intel Xeon).", "r²SCAN relaxation of the stack in our DFT code, 10 runs (392 atoms): 402 to 1,560 s each on 16 vCPUs (AMD EPYC, Intel Xeon)."]}